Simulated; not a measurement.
{"material": "amorphous SiO₂/largely crystalline HfO₂ with an oxide layer of 75% Sc and 25% P", "family": "dipole layers between amorphous silica and largely crystalline hafnia", "design": {"dopant": "P", "codopant": "Sc", "share": 75}, "added_cations_1e14_per_cm2": {"P": 1.81, "Sc": 5.44}, "method": "Learned potentials made this structure. NEP89 quenched the two films, and PET-MAD relaxed them, and then, with every mass set to 25 u, melted the middle of the stack at 5000 K, held it at 3200 K for 4.5 ps, cooled it to 1400 K in 9 ps and then to 100 K, and relaxed it. r²SCAN at 500 eV (PAW, Γ point, dipole correction) then relaxed it for up to 12 steps, towards 0.12 eV/Å. Atoms tagged 0 stayed where the potentials put them, and those tagged 2 moved as one body. The undoped stacks' and crystalline oxides' values were calculated beforehand in the DFT code, with the same PAW files. A threshold shift is the vacuum step of a blank, which is the same stack with a layer of HfO₂, less this stack's. In trials with P alone, no chain of bonds joined the silica to the hafnia in 3 of 16 cells. The shift of such a cell is that of two separate faces with the oxide between them, and not of a bonded gate stack.", "check_against_measurements": "This method missed its check: for six elements, differences between mean shifts were 0.32 V off, where 0.25 was allowed and predicting no change gives 0.44. That supports a large change's direction, and not its size. The other quantities are unchecked. No measured shift was compared for P. Measured with Sc alone, in other stacks: −0.05 V for a whole film of its oxide, with fixed charge taken out (Adachi et al., ECS Transactions 11(4), 157, 2007).", "limits": "There is no silicon channel, gate metal or fixed charge, and the layer was put at the interface by hand. The potentials have no explicit long-range electrostatics. PET-MAD's energies favour large dipoles more than r²SCAN's do, so it probably exaggerates differences between layers. The slab's free faces can set its gap. The melt's height is fixed by an assumed volume for each oxide, which the added thickness mostly repeats.", "note": "This is one small glass. Its step scatters from glass to glass by 0.6 to 1.2 V, depending on the layer, so only the mean of many is a prediction. A state's shares are as the DFT code divides it among the atoms, and another division would give other shares.", "zero_of_the_shifts": "The blank only adds HfO₂ to HfO₂, which should shift nothing, yet its vacuum step lies 0.26 ± 0.05 V from that of the stack with no layer, for an unknown cause. So the zero of these shifts is unsure by about that much, and those from the blank were mostly more negative than the measured ones. This layer's mean shift is negative from the blank and positive from the stack with no layer, so the calculation doesn't show which way it moves a threshold.", "threshold_shift_of_all_cells_V": {"mean": -0.219, "standard_error": 0.077, "cells": 128, "mean_from_the_stack_with_no_layer": 0.046}, "r2SCAN": {"vacuum_step_hafnia_less_silica_eV": 0.201, "slab_gap_eV": 3.206, "highest_filled_state_shares": {"O": 0.95, "Si": 0.0, "Hf": 0.05, "Sc": 0.0, "P": 0.0}, "lowest_empty_state_shares": {"O": 0.51, "Si": 0.46, "Hf": 0.0, "Sc": 0.03, "P": 0.0}, "threshold_shift_V": -2.2, "largest_force_left_eV_per_angstrom": 0.282, "dopants": {"P": {"effective_coordination_number": 3.97, "oxygen_bond_angstrom": 1.536, "share_of_its_oxygens_on_Si": 0.0, "share_of_its_oxygens_on_Hf": 0.5}, "Sc": {"effective_coordination_number": 4.97, "oxygen_bond_angstrom": 2.07, "share_of_its_oxygens_on_Si": 0.17, "share_of_its_oxygens_on_Hf": 0.67}}, "Si_O_Si_bridges": 43, "oxygens_on_one_Si": 9, "O_O_bonds": 0}, "HSE06_on_that_structure": {"vacuum_step_hafnia_less_silica_eV": 0.142, "slab_gap_eV": 4.266}, "structure_from_the_learned_potentials": {"cell_angstrom": [10.5, 10.5, 29.0], "elements": "O O O O Si O O Si O O O Si O O Si O O Si O O O O O O O O O O Si O Si O Si O O Si O Si O O O O Si O Si O O Si O O Si Si Si O O Si O O O O O Si Si O Si Si O Si Si Si O O O O O O O O O O O Hf Hf O Hf Hf O O O O O O O O O O O O O Hf O Hf O Hf O O O Hf O O O O Hf O O O O O Hf O Hf O Hf Hf Hf Hf Hf Hf Hf Hf O O O Hf Hf O O Hf O O O Hf O Hf Sc O O O Sc O O O Sc O O Sc O Sc O O O Sc O O P P", "tags": "1011110101001111001100110100100110001000100101010101011100000001010010011121111122212121112221212222221212111222111122121121111121221222222211121111111111111111111111", "positions_angstrom": [[1.229, 1.99, 9.803], [8.316, 8.392, 5.381], [4.009, 5.237, 12.329], [1.747, 1.283, 12.488], [1.578, 2.413, 11.354], [8.64, 4.64, 12.341], [6.318, 6.711, 5.202], [3.711, 3.68, 12.683], [1.421, 1.264, 5.456], [8.677, 1.975, 11.824], [6.534, 1.057, 5.881], [5.37, 5.598, 5.894], [9.015, 9.719, 13.533], [4.281, 5.254, 9.64], [8.901, 7.574, 10.682], [0.402, 3.424, 11.848], [9.181, 1.003, 5.522], [1.27, 0.757, 8.753], [1.039, 9.428, 12.791], [1.203, 10.003, 9.84], [0.269, 9.429, 5.657], [5.67, 9.144, 5.689], [8.035, 7.227, 11.965], [3.382, 7.588, 8.819], [2.613, 5.385, 7.497], [6.415, 5.283, 11.284], [7.86, 4.992, 8.058], [8.038, 2.604, 7.239], [4.891, 5.737, 11.082], [3.978, 0.631, 5.657], [2.709, 4.539, 6.113], [9.204, 6.316, 9.786], [3.694, 8.184, 10.287], [3.137, 3.019, 6.41], [5.168, 0.045, 7.954], [8.206, 8.943, 8.281], [4.168, 9.752, 10.201], [0.126, 0.5, 6.04], [1.202, 4.577, 5.52], [2.591, 0.856, 7.826], [3.006, 3.173, 11.295], [9.595, 8.329, 7.702], [6.825, 8.054, 5.963], [4.877, 7.375, 11.012], [2.78, 1.459, 6.325], [6.555, 0.526, 10.335], [8.992, 4.563, 5.719], [7.464, 5.751, 12.454], [10.44, 6.802, 5.728], [5.109, 2.857, 12.884], [10.389, 5.257, 6.201], [1.112, 9.079, 11.219], [3.793, 6.082, 8.338], [10.255, 8.275, 11.049], [9.238, 3.704, 9.902], [0.046, 9.404, 14.087], [3.939, 5.173, 5.225], [8.042, 10.459, 7.716], [7.034, 8.044, 7.592], [0.086, 0.824, 7.652], [4.993, 6.322, 7.294], [9.786, 8.22, 6.087], [7.77, 4.099, 6.709], [8.102, 8.811, 9.888], [9.235, 4.966, 8.928], [5.379, 10.489, 9.515], [6.305, 4.276, 6.05], [5.329, 0.082, 6.331], [9.323, 3.427, 11.515], [7.97, 1.132, 6.604], [10.423, 5.112, 7.836], [2.386, 8.104, 11.173], [1.967, 1.866, 16.392], [9.763, 0.122, 20.128], [5.688, 7.104, 23.744], [6.267, 4.172, 19.154], [2.454, 6.14, 19.219], [0.465, 7.159, 17.881], [1.914, 1.108, 18.907], [4.831, 0.17, 20.202], [8.45, 1.852, 21.981], [1.73, 8.849, 23.37], [4.317, 0.101, 22.271], [7.484, 1.857, 19.027], [9.564, 3.602, 22.271], [0.516, 5.517, 19.344], [5.729, 5.347, 21.788], [4.597, 6.419, 17.36], [8.42, 3.004, 16.772], [4.046, 3.367, 19.983], [8.13, 7.098, 23.796], [2.878, 0.1, 23.794], [3.201, 5.351, 21.982], [0.031, 8.02, 14.937], [0.437, 7.102, 23.742], [1.303, 3.65, 18.969], [5.688, 3.6, 23.746], [0.48, 8.848, 21.785], [2.878, 3.6, 23.798], [1.73, 5.35, 23.37], [8.129, 0.1, 23.794], [6.982, 8.849, 23.371], [7.994, 7.669, 16.028], [1.73, 1.848, 23.37], [2.367, 6.246, 16.298], [0.478, 5.351, 21.784], [9.504, 3.633, 20.099], [10.35, 8.782, 19.43], [1.63, 9.183, 18.802], [3.201, 1.851, 21.982], [8.452, 8.849, 21.981], [8.45, 5.351, 21.98], [5.986, 1.847, 14.265], [7.355, 9.443, 18.865], [7.044, 0.387, 16.162], [4.263, 0.996, 14.899], [8.129, 3.602, 23.798], [5.728, 1.842, 21.788], [9.723, 6.751, 16.296], [0.478, 1.841, 21.786], [2.308, 1.456, 14.46], [9.805, 7.026, 20.197], [6.981, 1.848, 23.372], [5.531, 2.027, 19.585], [1.118, 0.121, 17.219], [4.624, 10.132, 16.574], [0.307, 1.976, 19.666], [8.11, 3.89, 18.603], [4.315, 3.601, 22.274], [5.647, 8.915, 19.696], [2.878, 7.1, 23.796], [5.729, 8.848, 21.788], [10.033, 1.475, 17.888], [9.567, 0.101, 22.269], [6.981, 5.35, 23.372], [3.201, 8.85, 21.981], [0.438, 3.602, 23.74], [4.316, 7.102, 22.271], [5.688, 0.101, 23.744], [0.437, 0.1, 23.742], [9.384, 5.333, 18.006], [8.258, 0.408, 17.841], [4.479, 8.907, 18.111], [9.567, 7.101, 22.269], [7.404, 9.332, 14.928], [9.79, 9.524, 17.538], [5.571, 8.702, 15.405], [9.237, 4.956, 15.291], [4.492, 5.336, 19.32], [2.775, 3.322, 13.956], [6.842, 6.091, 13.864], [0.612, 0.148, 15.017], [6.125, 6.631, 15.603], [7.386, 3.279, 14.592], [4.829, 7.117, 20.152], [7.974, 0.231, 11.919], [2.726, 9.642, 16.389], [2.875, 2.645, 18.065], [6.664, 0.269, 13.361], [4.487, 5.464, 15.088], [3.68, 4.206, 17.15], [2.627, 7.663, 17.876], [4.711, 1.419, 17.825], [7.052, 4.97, 16.509], [3.704, 5.529, 16.378], [8.047, 4.08, 15.729]]}, "structure_after_r2SCAN": {"cell_angstrom": [10.5, 10.5, 29.0], "elements": "O O O O Si O O Si O O O Si O O Si O O Si O O O O O O O O O O Si O Si O Si O O Si O Si O O O O Si O Si O O Si O O Si Si Si O O Si O O O O O Si Si O Si Si O Si Si Si O O O O O O O O O O O Hf Hf O Hf Hf O O O O O O O O O O O O O Hf O Hf O Hf O O O Hf O O O O Hf O O O O O Hf O Hf O Hf Hf Hf Hf Hf Hf Hf Hf O O O Hf Hf O O Hf O O O Hf O Hf Sc O O O Sc O O O Sc O O Sc O Sc O O O Sc O O P P", "tags": "1011110101001111001100110100100110001000100101010101011100000001010010011121111122212121112221212222221212111222111122121121111121221222222211121111111111111111111111", "positions_angstrom": [[1.166, 1.964, 9.807], [8.316, 8.392, 5.381], [4.066, 5.401, 12.193], [2.007, 1.329, 12.395], [1.56, 2.452, 11.334], [8.724, 4.83, 12.339], [6.318, 6.711, 5.202], [3.648, 3.855, 12.483], [1.421, 1.264, 5.456], [8.372, 2.178, 11.91], [6.534, 1.057, 5.881], [5.37, 5.598, 5.894], [8.819, 9.908, 13.42], [4.413, 5.273, 9.583], [9.041, 7.591, 10.638], [0.286, 3.249, 11.961], [9.181, 1.003, 5.522], [1.27, 0.757, 8.753], [0.669, 9.684, 12.498], [1.232, 9.947, 9.726], [0.269, 9.429, 5.657], [5.67, 9.144, 5.689], [8.233, 7.376, 11.986], [3.325, 7.557, 8.891], [2.613, 5.385, 7.497], [6.558, 5.435, 11.201], [7.86, 4.992, 8.058], [8.038, 2.604, 7.239], [5.026, 5.838, 10.995], [3.978, 0.631, 5.657], [2.709, 4.539, 6.113], [9.012, 6.334, 9.702], [3.736, 8.246, 10.309], [3.137, 3.019, 6.41], [5.168, 0.045, 7.954], [8.206, 8.943, 8.281], [4.176, 9.82, 10.177], [0.126, 0.5, 6.04], [1.202, 4.577, 5.52], [2.591, 0.856, 7.826], [2.8, 3.469, 11.128], [9.595, 8.329, 7.702], [6.825, 8.054, 5.963], [5.014, 7.476, 10.889], [2.78, 1.459, 6.325], [6.591, 0.629, 10.206], [8.992, 4.563, 5.719], [7.534, 5.937, 12.422], [10.44, 6.802, 5.728], [5.032, 2.981, 12.474], [10.389, 5.257, 6.201], [1.14, 9.06, 11.109], [3.793, 6.082, 8.338], [10.579, 7.914, 10.77], [9.287, 3.744, 9.942], [-0.135, 9.666, 13.922], [3.939, 5.173, 5.225], [8.042, 10.459, 7.716], [7.034, 8.044, 7.592], [0.086, 0.824, 7.652], [4.993, 6.322, 7.294], [9.786, 8.22, 6.087], [7.77, 4.099, 6.709], [8.278, 8.9, 9.903], [9.235, 4.966, 8.928], [5.358, 10.582, 9.503], [6.305, 4.276, 6.05], [5.329, 0.082, 6.331], [9.241, 3.502, 11.575], [7.97, 1.132, 6.604], [10.423, 5.112, 7.836], [2.536, 8.295, 11.343], [1.591, 2.395, 16.139], [9.302, 0.564, 19.787], [5.196, 7.568, 23.434], [5.9, 4.63, 18.922], [2.054, 6.485, 19.067], [0.167, 7.563, 17.716], [1.587, 1.563, 18.668], [4.35, 0.646, 19.902], [7.959, 2.316, 21.671], [1.239, 9.313, 23.06], [3.825, 0.564, 21.96], [7.148, 2.348, 18.782], [9.072, 4.066, 21.96], [0.105, 5.915, 19.178], [5.237, 5.811, 21.478], [4.392, 6.852, 17.2], [8.137, 3.318, 16.545], [3.669, 3.805, 19.719], [7.638, 7.562, 23.486], [2.386, 0.564, 23.484], [2.71, 5.814, 21.672], [-0.063, 8.293, 14.758], [-0.055, 7.566, 23.432], [0.936, 4.083, 18.726], [5.196, 4.064, 23.435], [-0.012, 9.312, 21.475], [2.387, 4.064, 23.488], [1.238, 5.814, 23.06], [7.638, 0.563, 23.484], [6.491, 9.313, 23.061], [7.821, 7.944, 15.817], [1.239, 2.312, 23.06], [2.152, 6.765, 16.127], [-0.013, 5.814, 21.474], [9.115, 4.093, 19.802], [10.005, 9.231, 19.142], [1.28, 9.654, 18.421], [2.709, 2.315, 21.671], [7.961, 9.313, 21.671], [7.958, 5.815, 21.67], [5.992, 2.063, 13.88], [6.683, 10.058, 18.338], [6.849, 0.856, 15.802], [4.33, 1.461, 14.715], [7.637, 4.065, 23.487], [5.237, 2.306, 21.478], [9.54, 7.051, 16.096], [-0.014, 2.305, 21.476], [2.292, 1.662, 14.41], [9.327, 7.509, 19.882], [6.489, 2.312, 23.062], [5.178, 2.489, 19.325], [0.81, 0.588, 16.94], [4.533, 10.623, 16.372], [-0.034, 2.422, 19.382], [7.713, 4.342, 18.313], [3.824, 4.065, 21.964], [5.131, 9.414, 19.381], [2.387, 7.563, 23.485], [5.237, 9.312, 21.477], [9.78, 1.892, 17.585], [9.075, 0.565, 21.959], [6.49, 5.814, 23.062], [2.709, 9.314, 21.67], [-0.054, 4.066, 23.43], [3.824, 7.566, 21.961], [5.197, 0.565, 23.433], [-0.054, 0.564, 23.432], [9.086, 5.717, 17.739], [7.95, 0.939, 17.555], [3.936, 9.397, 17.807], [9.075, 7.564, 21.958], [7.23, 9.637, 14.787], [9.39, 9.961, 17.276], [5.418, 9.046, 15.298], [9.026, 5.256, 15.094], [4.177, 5.751, 19.126], [2.792, 3.54, 13.798], [6.728, 6.344, 13.72], [0.374, 0.463, 14.774], [5.928, 6.988, 15.422], [7.172, 3.656, 14.334], [4.27, 7.631, 19.826], [7.903, 0.325, 11.807], [2.602, 10.526, 15.881], [2.514, 3.118, 17.807], [6.474, 0.321, 13.094], [4.239, 5.934, 14.912], [3.376, 4.703, 16.982], [2.316, 7.999, 17.824], [4.424, 1.897, 17.569], [6.816, 5.277, 16.311], [3.473, 6.014, 16.204], [7.816, 4.404, 15.498]]}, "run_times": ["melt and quench of 2 cells with the learned potential PET-MAD, 64 runs (166 atoms): 2,189 to 5,757 s each on 4 vCPUs (AMD EPYC, Intel Xeon).", "r²SCAN relaxation, 128 runs (166 atoms): 149 to 872 s each on 16 vCPUs (AMD EPYC, Intel Xeon).", "HSE06 single point, 4 runs (166 atoms): 520 to 951 s each on 16 vCPUs (AMD EPYC, Intel Xeon)."]}